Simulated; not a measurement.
{"formula": "C7H8O2S2", "space_group": "P2_1/c", "property": "orbital make-up of the electronic states", "method": {"name": "r²SCAN+rVV10, with Löwdin's projections of the states", "program": "our DFT code", "known_error": "In our tests on 61 crystals, our DFT code and VASP agreed within 0.05 eV on a centre and 1 point on a share nine times in ten, but another choice of orbitals often changes a share by 10 to 60% of itself, and typically moves a centre by 0.1 eV, or by 0.3 for an early metal's d and 0.7 for a metal's p."}, "notes": ["Our DFT code projects the states on free atoms' orbitals, made orthogonal by Löwdin's method, and our own script averages over energy, so counts and shares are approximate.", "A shell's centre is the mean energy of the middle 80% of its filled states, over all its element's atoms, and its marks are the means around their 10% and 90% points. Its count includes its share of the bonds, so a formally empty shell has one too.", "What a shell has below the lowest energy that is counted, as in the 2s bands of N, O and F, is left out, so its count can be short.", "Energies are from the valence-band top, and states are counted down to −12 eV. A shell may have gaps between its marks, so its centre is a mean and needn't be a level. Weight in a distant band can pull a mark far out, and the centre too.", "The shares of the highest filled and the lowest empty state are means over any states that are degenerate with them. Those within 0.3 eV can differ, since a flatter band nearby can outweigh that state.", "The rest of the states lies in shells that aren't named, such as most elements' outer s, or in no orbital, as between the atoms.", "The remaining notes are on the crystal's structure and ground state.", "In a crystal of molecules, the gap in r²SCAN+rVV10 was typically 35 to 45% narrower than by G₀W₀ in our tests."], "values": {"filled_shells": {"C 2p": {"electrons_per_atom": 2.9, "centre_eV": -5.06, "lower_mark_eV": -9.0, "upper_mark_eV": -1.5}, "H 1s": {"electrons_per_atom": 0.7, "centre_eV": -5.58, "lower_mark_eV": -9.5, "upper_mark_eV": -2.9}, "O 2p": {"electrons_per_atom": 4.8, "centre_eV": -4.14, "lower_mark_eV": -7.4, "upper_mark_eV": -2.2}, "S 3p": {"electrons_per_atom": 2.9, "centre_eV": -3.88, "lower_mark_eV": -8.4, "upper_mark_eV": -0.8}}, "shares_within_0.3_eV_of_the_valence_band_top_percent": {"C 2p": 79, "S 3p": 13, "O 2p": 4, "H 1s": 1, "the rest": 3}, "shares_within_0.3_eV_of_the_conduction_band_bottom_percent": {"C 2p": 74, "S 3p": 14, "O 2p": 2, "H 1s": 1, "the rest": 9}, "shares_of_the_highest_filled_state_percent": {"C 2p": 76, "S 3p": 16, "O 2p": 4, "H 1s": 1, "the rest": 2}, "shares_of_the_lowest_empty_state_percent": {"C 2p": 73, "S 3p": 14, "O 2p": 2, "H 1s": 1, "the rest": 9}}, "structure": {"cell": {"a": 6.675, "b": 10.599, "c": 10.913, "beta": 106.32}, "sites": [["C", "4e", 0.0227, 0.2106, 0.0528], ["C", "4e", 0.0652, 0.1769, 0.4892], ["C", "4e", 0.0529, 0.6248, 0.1194], ["C", "4e", 0.1214, 0.6194, 0.4872], ["C", "4e", 0.2397, 0.678, 0.725], ["C", "4e", 0.2504, 0.6794, 0.2022], ["C", "4e", 0.2744, 0.6037, 0.6145], ["H", "4e", 0.0044, 0.5354, 0.1504], ["H", "4e", 0.1249, 0.1997, 0.1492], ["H", "4e", 0.0854, 0.6564, 0.7357], ["H", "4e", 0.1285, 0.5451, 0.4201], ["H", "4e", 0.2046, 0.1261, 0.541], ["H", "4e", 0.3037, 0.5038, 0.6379], ["H", "4e", 0.2971, 0.6313, 0.2936], ["H", "4e", 0.3565, 0.6518, 0.8135], ["O", "4e", 0.3085, 0.1119, 0.7876], ["O", "4e", 0.4423, 0.1417, 0.0206], ["S", "4e", 0.4711, 0.1595, 0.8953], ["S", "4e", 0.4658, 0.647, 0.1295]], "relaxed_in": "r²SCAN+rVV10", "starting_structure": "a measured one from the Crystallography Open Database"}, "ground_state": {"method": "r²SCAN+rVV10", "program": "our DFT code", "energy_above_hull_meV_per_atom": 240, "magnetic_order": "none"}, "notes_on_the_results": {"notes": ["The remaining notes are on the crystal's structure and ground state.", "Its volume ends 7% smaller than in the measured structure from which it began. The calculation leaves out thermal and zero-point expansion."]}, "run_times": {"this_property": ["Our DFT code, r²SCAN+rVV10 single point with density of states (76 atoms, 36 k-points, 324-point k-mesh for the density of states): 2.1 min on 16 vCPUs (AMD EPYC)."]}}